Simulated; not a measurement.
{"formula": "SrPa2Cl11", "space_group": "I4/mcm", "property": "magnetic ground state among collinear orders", "method": {"name": "r²SCAN+rVV10", "program": "dft", "known_error": "On compounds of Ce, Yb and the actinides in our tests, it told rightly whether a magnet has a net moment or is an antiferromagnet in 29 of 41, and gave moments to 30 of 43 that have no magnetic order. Its competing phases and elements may have used any of our builds. Put on one zero, their energies agreed within 0.13 meV per atom in nine of ten, but about one magnetic run in fifty ended in another state."}, "notes": ["The moments are spins alone, and a site's is that within a sphere whose radius is about 0.4 of its atom's shortest bond.", "The values with spin–orbit coupling rest on a further run, with no atom moved and the spins started along c. All the others leave it out.", "Few compounds of Pa have been made, so a missing competing phase is likelier than usual.", "A partly filled 5f shell has several states in r²SCAN, and a calculation can end in one that is up to 0.1 eV per atom above the lowest, with another gap and another ranking of the magnetic orders.", "The moments on protactinium are the spins alone, without the orbital moment, which opposes the spin and is usually as large or larger. The real moments on protactinium, and their order, may be quite different, or they may vanish.", "r²SCAN+rVV10 can give a metal moments that are too large, or that the real one lacks, and can choose the wrong order."], "caution": "Some of these results are doubtful; see the notes after them.", "structure": {"cell": {"a": 11.777, "c": 13.391}, "sites": [["Sr", "4a", 0, 0, 0.25], ["Pa", "8h", 0.1658, 0.6658, 0], ["Cl", "4d", 0, 0.5, 0], ["Cl", "8h", 0.3137, 0.8137, 0], ["Cl", "32m", 0.0605, 0.2168, 0.3643]], "relaxed_in": "r²SCAN+rVV10", "starting_structure": "a calculated one from the Alexandria database"}, "values": {"magnetic_order": "antiferromagnetic", "kind_of_order_is_decided_in_this_method": false, "net_moment_μB_per_formula_unit": 0.0, "site_moments_μB": {"Pa": [0.47, -0.47]}, "with_spin_orbit": {"sizes_of_spin_moments_μB": {"Pa": 0.38}}, "without_it_on_the_same_k_points": {"sizes_of_spin_moments_μB": {"Pa": 0.47}}, "list_of_orders": [{"order": "spins opposed in all of the Pa–Pa pairs at 5.52 Å, half at 6.21 Å and none at 7.26 Å", "energy_meV_per_magnetic_atom": -0.2}, {"order": "the ground state's order (spins opposed in all of the Pa–Pa pairs at 5.52 Å, half at 6.21 Å and all at 7.26 Å)", "energy_meV_per_magnetic_atom": -0.2}, {"order": "spins opposed in half of the Pa–Pa pairs at 5.52 Å, half at 6.21 Å and half at 7.26 Å", "energy_meV_per_magnetic_atom": 0.0}, {"order": "spins opposed in none of the Pa–Pa pairs at 5.52 Å, none at 6.21 Å and all at 7.26 Å", "energy_meV_per_magnetic_atom": 0.0}, {"order": "parallel spins", "energy_meV_per_magnetic_atom": 0}]}, "ground_state": {"method": "r²SCAN+rVV10", "program": "dft", "energy_above_hull_meV_per_atom": 88}, "notes_on_the_results": {"notes": ["By their coarse meshes of k-points, the list's energies can be several meV off.", "The magnetic order is undecided, since the lowest states are too close to rank with confidence. One of them has a net moment of 0.5 μB per formula unit, and the values are for another. Spins are opposed in all of the Pa–Pa pairs at 5.52 Å and in half at 6.21 Å. The spins form alternating (100) layers, 2.0 to 3.9 Å apart. The pairs that Cl bridges at over 140° are Pa–Cl–Pa at 5.52 Å (180°), all opposed.", "This is the lowest state found from eight collinear starts. The list's distances and energies, per Pa, are from rougher runs with fewer k-points, on the structure relaxed from parallel spins. With the full k-points, and relaxed only where that promised a gain, this state lies 0.2 meV per Pa below parallel spins. Relaxing this order promised next to no gain, so its structure is the one to which the parallel start relaxed. The list leaves out further states, from +0.1 up.", "The ground state's Fermi level lies less than 0.1 eV above a gap of about 2.5 eV, with 2 electrons between them for every 28 atoms, and less than 0.1 eV below a gap of about 0.9 eV, with 2 holes between them for every 28 atoms. r²SCAN puts the filled 5f levels of protactinium too high and the empty ones too low, which can close a gap. Such salts are usually insulators, so the real crystal may well have a gap."]}}